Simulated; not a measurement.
{"material": "ScAl₃ on ZnS(110)", "family": "metallic compounds on III–V and II–VI semiconductors", "design": {"semiconductor": "ZnS", "face": "(110)", "contact": "ScAl3"}, "name": "ScAl₃ on ZnS(110)", "semiconductor": "ZnS", "semiconductor_face": "(110)", "contact": "ScAl3", "contact_structure": "Cu₃Au type", "contact_space_group": "Pm-3m", "spin": "none, so any magnetic order is left out", "terminating_element": null, "segregated_element": null, "method": "Periodic cells of alternating semiconductor and contact, each with two interfaces and its own orientation of the contact, which takes the strain. The learned potential PET-MAD chose each cell's endings and arrangement. Our DFT code then relaxed all but the semiconductor's middle in r²SCAN (PAW, 480 eV). A barrier joins r²SCAN's Fermi level to the bulk's HSE06 band edges through the electrostatic potential in that middle, with spin–orbit coupling in the valence edge. It and the interface energy are means of the cell's two interfaces. The interface energy is against the bulk semiconductor and the strained contact, whose strain energy is the learned potential's, at the chemical potentials given, which are in the middle of any range that is left free, and against the pure element for any added atoms. That with no reservoir has each cell at the potentials that favour it least, of those that the two crystals allow. A relaxation has settled once its forces are under 0.12 eV/Å and the next step promises under 0.03 eV, or once they are under 0.35 eV/Å and two steps have gained under 0.03 eV.", "check_against_measurements": {"summary": "This method failed its comparison with measurements on such contacts. Against 47 published barriers of cleanly laid contacts on III–V crystals, nearly all pure metals and two on an antimony-covered face, it was 0.30 eV off (root mean square), and 0.19 eV too low on average. The difference between two contacts on one crystal was 0.22 eV off, which is worse than the 0.17 eV of predicting none, though the difference between two semiconductors under one metal did beat that. These compounds, the ordered alloys and interface energies are unchecked. So these values are this method's, and aren't known to be a real contact's.", "properties": {}}, "notes": ["every interface is clean and at 0 K; the search lets the outer 3 to 4 Å of each crystal mix, which for a reactive metal can take up most or all of the contact, as that may be only 11 Å thick", "the search is short and can miss the lowest arrangement, and the barriers have no image lowering or band bending", "the k-mesh is shifted to leave out the zone's centre, so states at a band's very edge aren't sampled; a negative barrier means that the Fermi level lies in the band, and its size is rough", "VASP supplied the band edges' small steps from the k-mesh to the true extrema, and the spin–orbit shift", "the comparison with measurements above has no II–VI crystal; in a separate one, electron barriers on ZnS, ZnTe and CdTe were nearly 0.4 eV too low"], "caution": "Some of these results are doubtful; see the notes after them.", "electron_barrier_eV": 1.08, "hole_barrier_eV": 2.28, "hse06_band_gap_eV": 3.36, "interface_energy_J_per_m2": -0.25, "interface_energy_with_no_reservoir_J_per_m2": 1.09, "values_are": "means over the cells", "cells_without_a_result": 0, "barrier_standard_error_eV": 0.19, "barrier_standard_error_is": "from the difference between a cell's two interfaces", "chemical_potentials_against_the_elements_eV": {"Zn": -0.98, "S": -0.98, "Sc": -0.98, "Al": -0.33}, "cells": [{"contact_face": "(110)", "contact_strains_percent": [-6.8, -6.8], "area_angstrom2": 41.1, "formula": "Al26S29Sc13Zn24", "electron_barrier_eV": 1.1, "hole_barrier_eV": 2.26, "interface_energy_J_per_m2": -0.99, "rough_electron_barriers_at_the_semiconductors_upper_and_lower_faces_from_the_field_in_its_middle_eV": [1.63, 0.57], "k_mesh": [4, 4, 1], "largest_force_eV_per_angstrom": 0.092, "relaxation_settled": true, "thickest_mixed_layer_angstrom": 0.9, "contact_atoms": 39, "contact_atoms_over_3.6_angstrom_from_the_semiconductors": 31, "structure_from_the_learned_potential": {"lattice_angstrom": [[3.81, 5.388, 0.0], [-3.81, 5.388, 0.0], [-1.683, -2.622, 42.063]], "species": ["Sc", "Sc", "Al", "Al", "Al", "Al", "Al", "Al", "Al", "Al", "Sc", "Sc", "Sc", "Sc", "S", "S", "S", "S", "Zn", "Zn", "Zn", "Zn", "S", "S", "Zn", "Zn", "S", "S", "S", "S", "Zn", "Zn", "S", "S", "Zn", "Zn", "S", "S", "Zn", "Zn", "S", "S", "Zn", "Zn", "S", "S", "Zn", "Zn", "S", "S", "Zn", "Zn", "S", "S", "Zn", "Zn", "S", "S", "Zn", "Zn", "Zn", "S", "Zn", "S", "Sc", "S", "S", "S", "Sc", "Sc", "Al", "Al", "Al", "Al", "Al", "Al", "Sc", "Al", "Al", "Sc", "Al", "Al", "Al", "Al", "Al", "Al", "Sc", "Sc", "Al", "Al", "Al", "Al"], "cartesian_positions_angstrom": [[-0.004, 4.389, -18.679], [-0.004, 9.777, -18.68], [-0.004, 1.694, -18.596], [-0.003, 7.082, -18.596], [1.902, 5.753, -17.024], [1.903, 3.021, -17.025], [-1.907, 3.024, -17.02], [-1.908, 5.75, -17.02], [0.003, 4.384, -15.759], [-0.005, 9.772, -15.759], [-0.001, 7.079, -15.189], [-0.0, 1.692, -15.189], [-1.906, 4.393, -13.691], [1.904, 4.394, -13.681], [1.904, 7.033, -13.404], [-1.906, 7.031, -13.404], [0.002, 9.514, -11.588], [0.004, 4.126, -11.588], [1.911, 8.044, -11.312], [-1.899, 8.042, -11.31], [0.002, 10.756, -9.593], [0.003, 5.368, -9.593], [1.908, 6.72, -9.488], [-1.902, 6.719, -9.487], [-1.902, 8.094, -7.585], [1.908, 8.094, -7.585], [0.002, 9.439, -7.664], [0.002, 4.051, -7.663], [-1.904, 6.729, -5.719], [1.906, 6.729, -5.719], [-3.809, 5.378, -5.708], [0.001, 5.379, -5.708], [0.0, 9.429, -3.81], [0.0, 4.041, -3.81], [1.905, 2.694, -3.81], [1.905, 8.082, -3.81], [-1.905, 6.735, -1.905], [1.905, 6.735, -1.905], [0.0, 0.0, -1.905], [0.0, 5.388, -1.905], [0.0, 9.429, 0.0], [0.0, 4.041, 0.0], [-1.905, 8.082, 0.0], [-1.905, 2.694, 0.0], [-1.905, 6.735, 1.905], [1.905, 6.735, 1.905], [-3.81, 5.388, 1.905], [0.0, 5.388, 1.905], [0.0, 9.429, 3.81], [0.0, 4.041, 3.81], [1.905, 2.694, 3.81], [-1.905, 2.694, 3.81], [-1.888, 6.743, 5.744], [1.883, 6.729, 5.698], [-3.811, 5.402, 5.722], [-0.005, 5.372, 5.704], [-0.013, 3.916, 7.549], [-0.006, 9.525, 7.692], [1.813, 8.074, 7.591], [-1.832, 8.068, 7.679], [-0.027, 5.288, 9.313], [1.784, 6.757, 9.479], [3.8, 5.538, 9.614], [-1.817, 6.802, 9.651], [0.056, 7.13, 11.516], [0.127, 9.659, 11.615], [0.151, 4.562, 11.634], [2.377, 7.144, 12.544], [-1.72, 4.327, 13.299], [2.078, 4.605, 13.312], [-1.677, 7.154, 14.147], [2.06, 7.164, 14.715], [0.34, 3.157, 15.618], [-3.472, 5.768, 15.622], [0.075, 8.573, 15.646], [0.076, 5.742, 15.653], [2.127, 7.157, 17.387], [-1.699, 4.454, 17.311], [2.111, 4.469, 17.311], [-1.689, 7.158, 17.419], [0.219, 3.115, 18.888], [0.216, 8.503, 18.887], [-3.591, 5.806, 18.887], [0.215, 5.807, 18.886], [2.121, 7.154, 20.393], [-1.689, 7.154, 20.4], [2.121, 4.461, 20.391], [-1.689, 4.462, 20.392], [-3.592, 5.805, 21.903], [0.219, 5.805, 21.903], [0.219, 8.506, 21.905], [0.218, 3.118, 21.905]]}, "structure_relaxed_in_r2scan": {"lattice_angstrom": [[3.81, 5.388, 0.0], [-3.81, 5.388, 0.0], [-1.686, -2.621, 42.017]], "species": ["Sc", "Sc", "Al", "Al", "Al", "Al", "Al", "Al", "Al", "Al", "Sc", "Sc", "Sc", "Sc", "S", "S", "S", "S", "Zn", "Zn", "Zn", "Zn", "S", "S", "Zn", "Zn", "S", "S", "S", "S", "Zn", "Zn", "S", "S", "Zn", "Zn", "S", "S", "Zn", "Zn", "S", "S", "Zn", "Zn", "S", "S", "Zn", "Zn", "S", "S", "Zn", "Zn", "S", "S", "Zn", "Zn", "S", "S", "Zn", "Zn", "Zn", "S", "Zn", "S", "Sc", "S", "S", "S", "Sc", "Sc", "Al", "Al", "Al", "Al", "Al", "Al", "Sc", "Al", "Al", "Sc", "Al", "Al", "Al", "Al", "Al", "Al", "Sc", "Sc", "Al", "Al", "Al", "Al"], "cartesian_positions_angstrom": [[-0.005, 4.394, -18.657], [-0.002, 9.783, -18.666], [-0.003, 1.7, -18.569], [-0.003, 7.088, -18.569], [1.904, 5.747, -17.005], [1.904, 3.038, -17.005], [-1.906, 3.037, -17.004], [-1.906, 5.748, -17.003], [0.002, 4.388, -15.758], [-0.002, 9.776, -15.762], [0.0, 7.084, -15.175], [0.0, 1.696, -15.175], [-1.911, 4.381, -13.695], [1.901, 4.381, -13.696], [1.905, 7.008, -13.379], [-1.905, 7.007, -13.379], [0.003, 9.503, -11.566], [0.002, 4.115, -11.566], [1.909, 8.035, -11.314], [-1.902, 8.035, -11.314], [0.002, 10.754, -9.606], [0.002, 5.366, -9.606], [1.907, 6.717, -9.477], [-1.903, 6.717, -9.477], [-1.903, 8.093, -7.59], [1.907, 8.093, -7.59], [0.002, 9.438, -7.655], [0.002, 4.05, -7.655], [-1.904, 6.73, -5.712], [1.906, 6.73, -5.712], [-3.809, 5.378, -5.722], [0.001, 5.378, -5.722], [0.0, 9.429, -3.81], [0.0, 4.041, -3.81], [1.905, 2.694, -3.81], [1.905, 8.082, -3.81], [-1.905, 6.735, -1.905], [1.905, 6.735, -1.905], [0.0, 0.0, -1.905], [0.0, 5.388, -1.905], [0.0, 9.429, 0.0], [0.0, 4.041, 0.0], [-1.905, 8.082, 0.0], [-1.905, 2.694, 0.0], [-1.905, 6.735, 1.905], [1.905, 6.735, 1.905], [-3.81, 5.388, 1.905], [0.0, 5.388, 1.905], [0.0, 9.429, 3.81], [0.0, 4.041, 3.81], [1.905, 2.694, 3.81], [-1.905, 2.694, 3.81], [-1.887, 6.746, 5.732], [1.886, 6.728, 5.686], [-3.807, 5.402, 5.74], [-0.005, 5.376, 5.718], [-0.01, 3.914, 7.539], [0.002, 9.52, 7.686], [1.815, 8.066, 7.607], [-1.824, 8.066, 7.694], [-0.024, 5.29, 9.314], [1.793, 6.737, 9.464], [3.811, 5.551, 9.628], [-1.804, 6.795, 9.633], [0.045, 7.13, 11.61], [0.125, 9.649, 11.602], [0.133, 4.567, 11.634], [2.408, 7.145, 12.507], [-1.744, 4.33, 13.319], [2.062, 4.6, 13.296], [-1.708, 7.152, 14.11], [2.057, 7.163, 14.666], [0.328, 3.169, 15.666], [-3.49, 5.766, 15.679], [0.076, 8.567, 15.639], [0.084, 5.757, 15.653], [2.11, 7.163, 17.369], [-1.689, 4.459, 17.337], [2.122, 4.477, 17.336], [-1.674, 7.163, 17.411], [0.211, 3.107, 18.872], [0.221, 8.497, 18.885], [-3.598, 5.829, 18.871], [0.221, 5.826, 18.882], [2.122, 7.162, 20.378], [-1.693, 7.162, 20.382], [2.12, 4.464, 20.383], [-1.69, 4.472, 20.384], [-3.597, 5.821, 21.89], [0.216, 5.82, 21.886], [0.216, 8.504, 21.887], [0.213, 3.114, 21.891]]}}, {"contact_face": "(100)", "contact_strains_percent": [4.2, -1.7], "area_angstrom2": 102.6, "formula": "Al60S68Sc25Zn59", "electron_barrier_eV": 1.14, "hole_barrier_eV": 2.22, "interface_energy_J_per_m2": 0.22, "rough_electron_barriers_at_the_semiconductors_upper_and_lower_faces_from_the_field_in_its_middle_eV": [0.98, 1.3], "k_mesh": [4, 2, 1], "largest_force_eV_per_angstrom": 0.096, "relaxation_settled": true, "thickest_mixed_layer_angstrom": 1.0, "contact_atoms": 85, "contact_atoms_over_3.6_angstrom_from_the_semiconductors": 59, "structure_from_the_learned_potential": {"lattice_angstrom": [[-7.62, 5.388, 0.0], [-3.81, -10.776, 0.0], [2.998, -2.193, 39.492]], "species": ["Al", "Al", "Al", "Al", "Al", "Al", "Al", "Al", "Al", "Al", "Al", "Al", "Al", "Al", "Al", "Al", "Sc", "Sc", "Sc", "Sc", "Al", "Sc", "S", "S", "Sc", "S", "S", "S", "Zn", "S", "Al", "S", "S", "S", "Zn", "S", "S", "Zn", "S", "Zn", "Zn", "Zn", "Zn", "Zn", "Zn", "Zn", "Zn", "S", "S", "S", "S", "S", "S", "S", "S", "S", "S", "Zn", "Zn", "Zn", "Zn", "Zn", "S", "S", "S", "S", "S", "Zn", "Zn", "Zn", "Zn", "Zn", "S", "S", "S", "S", "S", "Zn", "Zn", "Zn", "Zn", "Zn", "S", "S", "S", "S", "S", "Zn", "Zn", "Zn", "Zn", "Zn", "S", "S", "S", "S", "S", "Zn", "Zn", "Zn", "Zn", "Zn", "S", "S", "S", "S", "S", "Zn", "Zn", "Zn", "Zn", "Zn", "S", "S", "S", "S", "S", "Zn", "Zn", "Zn", "Zn", "Zn", "S", "S", "Zn", "S", "S", "S", "Zn", "Zn", "Zn", "Zn", "Zn", "S", "Zn", "S", "Zn", "Zn", "S", "S", "S", "Zn", "S", "Sc", "Zn", "Zn", "S", "Zn", "S", "S", "S", "S", "Sc", "Sc", "Sc", "Sc", "Sc", "Sc", "Al", "Al", "Al", "Al", "Al", "Al", "Al", "Al", "Al", "Al", "Al", "Al", "Al", "Al", "Al", "Al", "Al", "Al", "Sc", "Sc", "Sc", "Sc", "Sc", "Sc", "Al", "Al", "Al", "Al", "Al", "Al", "Al", "Al", "Al", "Al", "Al", "Al", "Al", "Al", "Al", "Al", "Al", "Al", "Sc", "Sc", "Sc", "Sc", "Sc", "Sc", "Al", "Al", "Al", "Al", "Al", "Al"], "cartesian_positions_angstrom": [[-6.657, -3.534, -15.74], [-7.696, 2.829, -15.728], [-8.572, 0.038, -15.722], [-2.96, -1.558, -15.671], [-4.875, -7.047, -15.59], [-3.999, -4.427, -15.616], [-10.321, -5.514, -15.631], [-4.943, 2.065, -15.578], [-9.337, -2.665, -15.574], [-5.727, -0.758, -15.518], [-7.578, -6.199, -15.476], [-2.278, 1.153, -15.37], [-3.762, -8.971, -14.253], [-2.039, -3.493, -14.163], [-7.5, -1.897, -13.748], [-5.707, -5.334, -13.622], [-6.984, 1.054, -13.569], [-2.683, -6.146, -13.522], [-1.108, -0.819, -13.502], [-4.587, -2.486, -13.483], [-4.112, 0.578, -13.371], [-8.776, -4.725, -13.223], [-6.633, -3.596, -12.356], [-3.628, -9.794, -12.144], [-5.726, -8.304, -11.967], [-8.158, -0.626, -11.926], [-7.39, 3.002, -11.917], [-3.288, -1.062, -11.716], [-2.08, -3.335, -11.677], [-4.4, -6.236, -11.694], [-5.282, 2.264, -11.515], [-7.799, -6.664, -11.479], [-9.426, -3.906, -9.569], [-1.924, 1.459, -9.57], [-7.703, -0.041, -9.607], [-1.996, -4.096, -9.518], [-5.655, 1.198, -9.52], [-3.684, -0.093, -9.557], [-5.757, -3.956, -9.447], [-3.988, -5.319, -9.417], [-7.607, -5.29, -9.408], [-11.33, -4.998, -9.199], [-9.468, -2.696, -7.63], [-5.705, 2.674, -7.628], [-1.918, -2.696, -7.634], [-5.727, -2.708, -7.578], [-5.735, -8.04, -7.58], [-7.619, 4.036, -7.694], [-7.603, -1.3, -7.659], [-3.796, -1.352, -7.637], [-3.8, -6.765, -7.628], [-7.646, -6.748, -7.604], [-5.717, -4.046, -5.681], [-5.717, 1.344, -5.725], [-1.907, -4.034, -5.73], [-5.702, -9.442, -5.726], [-9.526, -4.037, -5.716], [-3.802, -0.001, -5.718], [-7.627, -5.383, -5.702], [0.015, -0.018, -5.719], [-3.815, -5.397, -5.722], [-7.626, 0.004, -5.718], [-3.81, -1.347, -3.81], [-7.62, -6.735, -3.81], [-7.62, 4.041, -3.81], [-3.81, -6.735, -3.81], [-7.62, -1.347, -3.81], [-5.715, -8.082, -3.81], [-5.715, -2.694, -3.81], [-9.525, -2.694, -3.81], [-1.905, -2.694, -3.81], [-5.715, 2.694, -3.81], [-5.715, -9.429, -1.905], [-5.715, -4.041, -1.905], [-9.525, -4.041, -1.905], [-1.905, -4.041, -1.905], [-5.715, 1.347, -1.905], [-3.81, -5.388, -1.905], [-3.81, 0.0, -1.905], [-7.62, 0.0, -1.905], [-3.81, -10.776, -1.905], [-7.62, -5.388, -1.905], [-3.81, -6.735, 0.0], [-3.81, -1.347, 0.0], [-7.62, -1.347, 0.0], [-7.62, 4.041, 0.0], [-7.62, -6.735, 0.0], [-1.905, -2.694, 0.0], [-5.715, -8.082, 0.0], [-5.715, 2.694, 0.0], [-9.525, -2.694, 0.0], [-5.715, -2.694, 0.0], [-1.905, -4.041, 1.905], [-5.715, -9.429, 1.905], [-5.715, 1.347, 1.905], [-9.525, -4.041, 1.905], [-5.715, -4.041, 1.905], [-3.81, -10.776, 1.905], [-3.81, -5.388, 1.905], [-7.62, -5.388, 1.905], [-7.62, 0.0, 1.905], [-3.81, 0.0, 1.905], [-7.62, 4.041, 3.81], [-3.81, -6.735, 3.81], [-7.62, -6.735, 3.81], [-7.62, -1.347, 3.81], [-3.81, -1.347, 3.81], [-9.525, -2.694, 3.81], [-1.905, -2.694, 3.81], [-5.715, -2.694, 3.81], [-5.715, 2.694, 3.81], [-5.715, -8.082, 3.81], [-9.541, -4.003, 5.767], [-1.874, -4.082, 5.704], [-5.748, -4.094, 5.702], [-5.709, 1.363, 5.744], [-5.706, -9.403, 5.7], [-7.593, -0.033, 5.734], [0.004, 0.003, 5.73], [-3.801, 0.04, 5.637], [-7.665, -5.4, 5.727], [-3.806, -5.404, 5.738], [-3.845, -1.588, 7.327], [-7.585, 4.051, 7.672], [-5.714, -7.985, 7.562], [-7.623, -1.334, 7.708], [-3.808, -6.658, 7.747], [-7.625, -6.65, 7.728], [-5.684, 2.729, 7.639], [-1.818, -2.734, 7.589], [-9.554, -2.67, 7.694], [-5.816, -2.81, 7.627], [-3.92, -0.089, 8.92], [-1.987, 1.168, 9.204], [-7.539, 0.042, 9.598], [-5.617, 1.376, 9.558], [-3.778, -5.262, 9.644], [-7.627, 5.338, 9.641], [-1.809, -3.96, 9.578], [-9.596, -3.984, 9.653], [-5.754, -3.994, 9.652], [-7.683, -5.363, 9.722], [-3.728, -1.115, 11.074], [-3.536, 1.551, 11.157], [-1.926, -2.638, 11.494], [-5.528, -2.631, 11.565], [-7.602, -1.191, 11.653], [-9.733, -2.802, 11.661], [-7.67, -6.721, 11.709], [-7.391, 4.105, 11.74], [-3.53, -6.06, 11.848], [-5.14, -8.909, 12.202], [-5.569, -6.671, 13.43], [-5.597, 2.557, 13.478], [-1.901, -4.822, 13.517], [-11.175, -4.8, 13.615], [-3.764, -1.221, 13.617], [-7.59, -2.908, 13.672], [-6.541, -0.178, 13.668], [-0.916, -2.116, 13.735], [-8.385, -5.612, 13.759], [-4.79, -3.84, 13.766], [-2.788, 1.429, 13.968], [-2.728, -7.507, 14.026], [-7.544, 1.54, 15.588], [-6.538, -4.797, 15.63], [-7.492, -7.439, 15.648], [-1.754, -0.33, 15.648], [-8.427, -1.106, 15.668], [-3.776, -5.648, 15.682], [-6.533, 4.188, 15.663], [-5.665, -2.042, 15.666], [-2.83, -3.02, 15.673], [-4.745, 0.643, 15.696], [-4.686, -8.37, 15.721], [-9.381, -3.895, 15.792], [-5.632, -6.556, 17.762], [-3.703, -10.188, 17.738], [-5.631, 2.428, 17.73], [-3.72, -1.174, 17.701], [-1.804, -4.765, 17.721], [-7.498, -2.969, 17.745], [-4.67, -3.865, 17.725], [-2.756, -7.469, 17.719], [-8.462, -5.675, 17.756], [-2.772, 1.515, 17.721], [-0.85, -2.091, 17.723], [-6.576, -0.263, 17.744], [-6.587, -4.773, 19.79], [-4.649, -8.383, 19.754], [-6.57, 4.221, 19.793], [-4.675, 0.624, 19.777], [-2.758, -2.971, 19.744], [-8.477, -1.181, 19.768], [-3.698, -5.668, 19.741], [-9.417, -3.874, 19.791], [-7.541, -7.467, 19.77], [-1.81, -0.286, 19.738], [-7.518, 1.523, 19.769], [-5.62, -2.06, 19.768], [-5.591, -6.597, 21.749], [-3.728, -10.149, 21.833], [-5.656, 2.468, 21.818], [-3.698, -1.214, 21.784], [-1.795, -4.741, 21.778], [-7.513, -2.991, 21.821], [-4.626, -3.908, 21.765], [-2.764, -7.469, 21.779], [-8.446, -5.674, 21.918], [-2.761, 1.49, 21.738], [-0.89, -2.026, 21.822], [-6.569, -0.267, 21.842]]}, "structure_relaxed_in_r2scan": {"lattice_angstrom": [[-7.62, 5.388, 0.0], [-3.81, -10.776, 0.0], [2.997, -2.178, 39.479]], "species": ["Al", "Al", "Al", "Al", "Al", "Al", "Al", "Al", "Al", "Al", "Al", "Al", "Al", "Al", "Al", "Al", "Sc", "Sc", "Sc", "Sc", "Al", "Sc", "S", "S", "Sc", "S", "S", "S", "Zn", "S", "Al", "S", "S", "S", "Zn", "S", "S", "Zn", "S", "Zn", "Zn", "Zn", "Zn", "Zn", "Zn", "Zn", "Zn", "S", "S", "S", "S", "S", "S", "S", "S", "S", "S", "Zn", "Zn", "Zn", "Zn", "Zn", "S", "S", "S", "S", "S", "Zn", "Zn", "Zn", "Zn", "Zn", "S", "S", "S", "S", "S", "Zn", "Zn", "Zn", "Zn", "Zn", "S", "S", "S", "S", "S", "Zn", "Zn", "Zn", "Zn", "Zn", "S", "S", "S", "S", "S", "Zn", "Zn", "Zn", "Zn", "Zn", "S", "S", "S", "S", "S", "Zn", "Zn", "Zn", "Zn", "Zn", "S", "S", "S", "S", "S", "Zn", "Zn", "Zn", "Zn", "Zn", "S", "S", "Zn", "S", "S", "S", "Zn", "Zn", "Zn", "Zn", "Zn", "S", "Zn", "S", "Zn", "Zn", "S", "S", "S", "Zn", "S", "Sc", "Zn", "Zn", "S", "Zn", "S", "S", "S", "S", "Sc", "Sc", "Sc", "Sc", "Sc", "Sc", "Al", "Al", "Al", "Al", "Al", "Al", "Al", "Al", "Al", "Al", "Al", "Al", "Al", "Al", "Al", "Al", "Al", "Al", "Sc", "Sc", "Sc", "Sc", "Sc", "Sc", "Al", "Al", "Al", "Al", "Al", "Al", "Al", "Al", "Al", "Al", "Al", "Al", "Al", "Al", "Al", "Al", "Al", "Al", "Sc", "Sc", "Sc", "Sc", "Sc", "Sc", "Al", "Al", "Al", "Al", "Al", "Al"], "cartesian_positions_angstrom": [[-6.664, -3.528, -15.722], [-7.694, 2.822, -15.723], [-8.567, 0.019, -15.703], [-2.975, -1.548, -15.654], [-4.89, -7.045, -15.578], [-4.004, -4.425, -15.626], [-10.325, -5.5, -15.637], [-4.928, 2.041, -15.57], [-9.352, -2.673, -15.591], [-5.728, -0.743, -15.513], [-7.593, -6.199, -15.506], [-2.24, 1.145, -15.402], [-3.756, -8.974, -14.235], [-2.055, -3.498, -14.18], [-7.53, -1.906, -13.745], [-5.742, -5.339, -13.647], [-7.025, 1.089, -13.541], [-2.719, -6.154, -13.542], [-1.061, -0.836, -13.521], [-4.606, -2.499, -13.491], [-4.107, 0.576, -13.406], [-8.79, -4.815, -13.226], [-6.697, -3.62, -12.366], [-3.61, -9.793, -12.138], [-5.683, -8.269, -12.021], [-8.153, -0.639, -11.926], [-7.346, 3.032, -11.877], [-3.298, -1.091, -11.701], [-2.035, -3.273, -11.685], [-4.402, -6.184, -11.685], [-5.248, 2.239, -11.5], [-7.779, -6.697, -11.405], [-9.434, -3.91, -9.538], [-1.917, 1.45, -9.572], [-7.696, -0.051, -9.624], [-1.987, -4.092, -9.528], [-5.647, 1.189, -9.498], [-3.675, -0.103, -9.56], [-5.764, -3.948, -9.417], [-3.988, -5.308, -9.437], [-7.61, -5.291, -9.402], [-11.34, -5.012, -9.208], [-9.471, -2.687, -7.625], [-5.7, 2.672, -7.636], [-1.917, -2.703, -7.65], [-5.73, -2.696, -7.57], [-5.732, -8.045, -7.603], [-7.615, 4.028, -7.685], [-7.607, -1.294, -7.649], [-3.791, -1.354, -7.621], [-3.802, -6.756, -7.623], [-7.642, -6.753, -7.582], [-5.718, -4.044, -5.669], [-5.715, 1.346, -5.716], [-1.909, -4.031, -5.725], [-5.699, -9.436, -5.723], [-9.526, -4.036, -5.704], [-3.798, 0.006, -5.723], [-7.626, -5.378, -5.706], [0.015, -0.019, -5.728], [-3.816, -5.392, -5.732], [-7.628, 0.01, -5.724], [-3.81, -1.347, -3.81], [-7.62, -6.735, -3.81], [-7.62, 4.041, -3.81], [-3.81, -6.735, -3.81], [-7.62, -1.347, -3.81], [-5.715, -8.082, -3.81], [-5.715, -2.694, -3.81], [-9.525, -2.694, -3.81], [-1.905, -2.694, -3.81], [-5.715, 2.694, -3.81], [-5.715, -9.429, -1.905], [-5.715, -4.041, -1.905], [-9.525, -4.041, -1.905], [-1.905, -4.041, -1.905], [-5.715, 1.347, -1.905], [-3.81, -5.388, -1.905], [-3.81, 0.0, -1.905], [-7.62, 0.0, -1.905], [-3.81, -10.776, -1.905], [-7.62, -5.388, -1.905], [-3.81, -6.735, 0.0], [-3.81, -1.347, 0.0], [-7.62, -1.347, 0.0], [-7.62, 4.041, 0.0], [-7.62, -6.735, 0.0], [-1.905, -2.694, 0.0], [-5.715, -8.082, 0.0], [-5.715, 2.694, 0.0], [-9.525, -2.694, 0.0], [-5.715, -2.694, 0.0], [-1.905, -4.041, 1.905], [-5.715, -9.429, 1.905], [-5.715, 1.347, 1.905], [-9.525, -4.041, 1.905], [-5.715, -4.041, 1.905], [-3.81, -10.776, 1.905], [-3.81, -5.388, 1.905], [-7.62, -5.388, 1.905], [-7.62, 0.0, 1.905], [-3.81, 0.0, 1.905], [-7.62, 4.041, 3.81], [-3.81, -6.735, 3.81], [-7.62, -6.735, 3.81], [-7.62, -1.347, 3.81], [-3.81, -1.347, 3.81], [-9.525, -2.694, 3.81], [-1.905, -2.694, 3.81], [-5.715, -2.694, 3.81], [-5.715, 2.694, 3.81], [-5.715, -8.082, 3.81], [-9.537, -4.009, 5.755], [-1.869, -4.086, 5.694], [-5.744, -4.096, 5.694], [-5.703, 1.359, 5.732], [-5.705, -9.405, 5.692], [-7.586, -0.036, 5.742], [0.006, 0.002, 5.738], [-3.798, 0.04, 5.644], [-7.662, -5.402, 5.736], [-3.802, -5.402, 5.744], [-3.834, -1.601, 7.314], [-7.576, 4.044, 7.661], [-5.709, -7.993, 7.572], [-7.614, -1.347, 7.696], [-3.802, -6.668, 7.731], [-7.618, -6.661, 7.722], [-5.675, 2.718, 7.643], [-1.805, -2.742, 7.592], [-9.548, -2.676, 7.691], [-5.808, -2.819, 7.633], [-3.906, -0.128, 8.935], [-1.974, 1.144, 9.183], [-7.533, 0.026, 9.609], [-5.605, 1.346, 9.519], [-3.753, -5.276, 9.651], [-7.62, 5.321, 9.66], [-1.794, -3.967, 9.564], [-9.584, -3.992, 9.627], [-5.734, -4.021, 9.635], [-7.681, -5.365, 9.73], [-3.692, -1.142, 11.068], [-3.533, 1.561, 11.149], [-1.893, -2.654, 11.51], [-5.487, -2.686, 11.567], [-7.537, -1.261, 11.617], [-9.7, -2.824, 11.654], [-7.687, -6.727, 11.704], [-7.375, 4.11, 11.732], [-3.453, -6.092, 11.837], [-5.14, -8.871, 12.186], [-5.567, -6.645, 13.434], [-5.578, 2.554, 13.494], [-1.922, -4.787, 13.581], [-11.205, -4.771, 13.63], [-3.791, -1.16, 13.618], [-7.6, -2.889, 13.676], [-6.542, -0.15, 13.673], [-0.936, -2.102, 13.766], [-8.4, -5.564, 13.741], [-4.783, -3.812, 13.8], [-2.819, 1.472, 13.935], [-2.73, -7.493, 14.004], [-7.559, 1.548, 15.623], [-6.557, -4.766, 15.659], [-7.492, -7.416, 15.65], [-1.807, -0.302, 15.657], [-8.436, -1.107, 15.688], [-3.789, -5.63, 15.685], [-6.55, 4.205, 15.658], [-5.67, -2.026, 15.688], [-2.823, -2.968, 15.676], [-4.732, 0.632, 15.712], [-4.698, -8.352, 15.729], [-9.39, -3.883, 15.784], [-5.63, -6.552, 17.751], [-3.721, -10.165, 17.743], [-5.63, 2.438, 17.714], [-3.732, -1.158, 17.724], [-1.83, -4.756, 17.726], [-7.525, -2.952, 17.754], [-4.688, -3.848, 17.73], [-2.771, -7.458, 17.719], [-8.469, -5.655, 17.739], [-2.78, 1.529, 17.729], [-0.87, -2.078, 17.716], [-6.577, -0.257, 17.738], [-6.583, -4.761, 19.787], [-4.656, -8.364, 19.757], [-6.575, 4.226, 19.794], [-4.693, 0.63, 19.775], [-2.772, -2.961, 19.757], [-8.492, -1.172, 19.782], [-3.722, -5.655, 19.748], [-9.418, -3.875, 19.804], [-7.548, -7.453, 19.766], [-1.82, -0.274, 19.748], [-7.516, 1.523, 19.765], [-5.637, -2.047, 19.777], [-5.609, -6.594, 21.744], [-3.736, -10.137, 21.81], [-5.66, 2.464, 21.811], [-3.711, -1.192, 21.794], [-1.803, -4.726, 21.776], [-7.524, -2.985, 21.837], [-4.64, -3.899, 21.771], [-2.776, -7.46, 21.793], [-8.469, -5.663, 21.908], [-2.774, 1.509, 21.72], [-0.891, -2.01, 21.833], [-6.583, -0.257, 21.838]]}}, {"contact_face": "(100)", "contact_strains_percent": [-1.1, -6.8], "area_angstrom2": 61.6, "formula": "Al39S43Sc16Zn37", "electron_barrier_eV": 1.01, "hole_barrier_eV": 2.35, "interface_energy_J_per_m2": 0.02, "rough_electron_barriers_at_the_semiconductors_upper_and_lower_faces_from_the_field_in_its_middle_eV": [1.13, 0.89], "k_mesh": [6, 2, 1], "largest_force_eV_per_angstrom": 0.103, "relaxation_settled": true, "thickest_mixed_layer_angstrom": 2.5, "contact_atoms": 55, "contact_atoms_over_3.6_angstrom_from_the_semiconductors": 33, "structure_from_the_learned_potential": {"lattice_angstrom": [[0.0, 5.388, 0.0], [-11.43, 0.0, 0.0], [-3.428, -2.467, 41.461]], "species": ["Al", "Al", "Al", "Al", "Al", "Al", "Al", "Al", "Zn", "Al", "Al", "Sc", "Sc", "Sc", "S", "Al", "S", "S", "S", "Sc", "Zn", "Zn", "S", "S", "S", "Zn", "S", "S", "Zn", "Zn", "Zn", "S", "Zn", "Zn", "Zn", "S", "S", "S", "S", "S", "S", "Zn", "Zn", "Zn", "S", "S", "S", "Zn", "Zn", "Zn", "S", "S", "S", "Zn", "Zn", "Zn", "S", "S", "S", "Zn", "Zn", "Zn", "S", "S", "S", "Zn", "Zn", "Zn", "S", "S", "S", "Zn", "Zn", "Zn", "S", "S", "S", "Zn", "Zn", "Zn", "S", "S", "S", "Zn", "Zn", "Zn", "Zn", "Zn", "Zn", "S", "S", "S", "S", "S", "S", "Sc", "Sc", "Al", "Sc", "Sc", "Al", "Al", "Al", "Al", "Al", "Al", "Al", "Al", "Al", "Al", "Al", "Al", "Al", "Al", "Al", "Sc", "Sc", "Sc", "Sc", "Al", "Al", "Al", "Al", "Al", "Al", "Al", "Al", "Al", "Al", "Al", "Al", "Sc", "Sc", "Sc", "Sc"], "cartesian_positions_angstrom": [[-11.214, 3.338, -17.757], [-2.738, 0.568, -17.687], [-8.475, 0.597, -17.7], [-8.419, 3.221, -17.666], [-11.288, 0.727, -17.684], [-2.599, 3.182, -17.619], [-5.594, 3.174, -17.524], [-5.638, 0.532, -17.476], [-1.306, 4.787, -15.931], [-4.01, 4.495, -15.767], [-9.915, 4.676, -15.745], [-3.872, 1.786, -15.229], [-0.122, 2.33, -15.114], [-7.621, 1.659, -15.087], [-7.674, 4.315, -14.886], [-0.008, 5.147, -13.536], [-1.831, 1.38, -13.488], [-9.741, 1.483, -13.476], [-5.691, 1.67, -13.373], [-5.726, 4.454, -13.386], [-1.972, 2.701, -11.539], [-9.453, 2.757, -11.502], [-3.876, 4.072, -11.513], [-0.017, 4.092, -11.495], [-7.527, 4.081, -11.433], [-5.706, 2.662, -11.105], [-1.914, 1.388, -9.604], [-9.513, 1.39, -9.598], [-3.767, 5.347, -9.55], [-11.429, 5.46, -9.546], [-7.645, 5.365, -9.503], [-5.699, 1.253, -9.383], [-1.893, 2.688, -7.64], [-9.534, 2.689, -7.636], [-5.708, 2.71, -7.547], [-11.429, 4.063, -7.677], [-3.789, 4.038, -7.625], [-7.633, 4.033, -7.603], [-1.894, 1.351, -5.736], [-9.537, 1.351, -5.734], [-5.711, 1.331, -5.692], [-11.43, -0.012, -5.714], [-7.633, 0.006, -5.694], [-3.794, 0.001, -5.702], [-11.43, 4.041, -3.81], [-7.62, 4.041, -3.81], [-3.81, 4.041, -3.81], [-9.525, 2.694, -3.81], [-5.715, 2.694, -3.81], [-1.905, 2.694, -3.81], [-9.525, 1.347, -1.905], [-5.715, 1.347, -1.905], [-1.905, 1.347, -1.905], [-7.62, 0.0, -1.905], [-3.81, 0.0, -1.905], [-11.43, 0.0, -1.905], [-7.62, 4.041, 0.0], [-3.81, 4.041, 0.0], [-11.43, 4.041, 0.0], [-5.715, 2.694, 0.0], [-1.905, 2.694, 0.0], [-9.525, 2.694, 0.0], [-5.715, 1.347, 1.905], [-1.905, 1.347, 1.905], [-9.525, 1.347, 1.905], [-3.81, 0.0, 1.905], [-11.43, 0.0, 1.905], [-7.62, 0.0, 1.905], [-3.81, 4.041, 3.81], [-11.43, 4.041, 3.81], [-7.62, 4.041, 3.81], [-1.905, 2.694, 3.81], [-9.525, 2.694, 3.81], [-5.715, 2.694, 3.81], [-1.934, 1.34, 5.72], [-9.503, 1.342, 5.715], [-5.711, 1.385, 5.775], [-11.433, 0.042, 5.65], [-7.589, -0.001, 5.713], [-3.84, -0.014, 5.732], [-0.011, 3.955, 7.457], [-7.611, 4.071, 7.649], [-3.819, 4.067, 7.69], [-9.484, 2.694, 7.613], [-1.958, 2.677, 7.627], [-5.716, 2.69, 7.744], [-0.011, 5.438, 9.112], [-7.677, 5.45, 9.537], [-3.762, 5.411, 9.607], [-9.616, 1.401, 9.551], [-1.839, 1.415, 9.582], [-5.706, 1.341, 9.702], [-7.68, 3.789, 11.235], [-0.074, 4.383, 11.315], [-3.788, 4.003, 11.521], [-11.432, 1.762, 11.497], [-5.769, 2.46, 12.076], [-8.807, 2.314, 12.914], [-1.865, 4.67, 13.122], [-7.563, 5.153, 13.28], [-4.734, 5.202, 13.32], [-10.362, 4.646, 13.352], [-2.16, 1.964, 13.402], [-6.086, 3.563, 15.164], [-0.432, 0.726, 15.244], [-0.412, 3.393, 15.265], [-3.306, 3.428, 15.317], [-8.935, 3.52, 15.342], [-6.102, 0.941, 15.366], [-3.274, 0.711, 15.395], [-9.051, 0.864, 15.372], [-10.417, 4.827, 17.419], [-7.573, 2.163, 17.474], [-4.711, 4.852, 17.438], [-1.855, 2.097, 17.458], [-10.446, 2.136, 17.426], [-7.546, 4.862, 17.44], [-4.715, 2.171, 17.455], [-1.831, 4.783, 17.489], [-8.994, 3.48, 19.56], [-6.154, 0.808, 19.562], [-3.287, 3.48, 19.535], [-0.393, 0.782, 19.545], [-0.392, 3.466, 19.55], [-8.991, 0.788, 19.561], [-6.153, 3.498, 19.554], [-3.29, 0.797, 19.531], [-10.427, 4.811, 21.663], [-7.565, 2.108, 21.737], [-4.705, 4.86, 21.618], [-1.838, 2.151, 21.679], [-10.393, 2.116, 21.702], [-7.577, 4.806, 21.652], [-4.717, 2.172, 21.628], [-1.854, 4.844, 21.546]]}, "structure_relaxed_in_r2scan": {"lattice_angstrom": [[0.0, 5.388, 0.0], [-11.43, 0.0, 0.0], [-3.397, -2.474, 41.4]], "species": ["Al", "Al", "Al", "Al", "Al", "Al", "Al", "Al", "Zn", "Al", "Al", "Sc", "Sc", "Sc", "S", "Al", "S", "S", "S", "Sc", "Zn", "Zn", "S", "S", "S", "Zn", "S", "S", "Zn", "Zn", "Zn", "S", "Zn", "Zn", "Zn", "S", "S", "S", "S", "S", "S", "Zn", "Zn", "Zn", "S", "S", "S", "Zn", "Zn", "Zn", "S", "S", "S", "Zn", "Zn", "Zn", "S", "S", "S", "Zn", "Zn", "Zn", "S", "S", "S", "Zn", "Zn", "Zn", "S", "S", "S", "Zn", "Zn", "Zn", "S", "S", "S", "Zn", "Zn", "Zn", "S", "S", "S", "Zn", "Zn", "Zn", "Zn", "Zn", "Zn", "S", "S", "S", "S", "S", "S", "Sc", "Sc", "Al", "Sc", "Sc", "Al", "Al", "Al", "Al", "Al", "Al", "Al", "Al", "Al", "Al", "Al", "Al", "Al", "Al", "Al", "Sc", "Sc", "Sc", "Sc", "Al", "Al", "Al", "Al", "Al", "Al", "Al", "Al", "Al", "Al", "Al", "Al", "Sc", "Sc", "Sc", "Sc"], "cartesian_positions_angstrom": [[-11.269, 3.334, -17.736], [-2.748, 0.558, -17.707], [-8.524, 0.594, -17.665], [-8.455, 3.219, -17.65], [-11.331, 0.709, -17.672], [-2.629, 3.192, -17.651], [-5.589, 3.185, -17.532], [-5.655, 0.537, -17.474], [-1.303, 4.764, -15.918], [-4.024, 4.499, -15.772], [-9.905, 4.653, -15.722], [-3.86, 1.789, -15.246], [-0.149, 2.308, -15.111], [-7.594, 1.668, -15.071], [-7.681, 4.312, -14.837], [0.04, 5.148, -13.52], [-1.822, 1.353, -13.452], [-9.73, 1.489, -13.46], [-5.65, 1.663, -13.36], [-5.705, 4.457, -13.433], [-1.962, 2.703, -11.547], [-9.445, 2.761, -11.514], [-3.862, 4.06, -11.488], [-0.008, 4.09, -11.471], [-7.517, 4.066, -11.417], [-5.694, 2.65, -11.126], [-1.913, 1.385, -9.587], [-9.504, 1.386, -9.587], [-3.763, 5.341, -9.561], [-11.426, 5.464, -9.551], [-7.639, 5.359, -9.518], [-5.695, 1.253, -9.383], [-1.894, 2.691, -7.648], [-9.527, 2.691, -7.646], [-5.705, 2.711, -7.561], [-11.424, 4.061, -7.668], [-3.791, 4.037, -7.617], [-7.625, 4.033, -7.597], [-1.892, 1.354, -5.731], [-9.533, 1.354, -5.729], [-5.711, 1.335, -5.689], [-11.427, -0.012, -5.728], [-7.631, 0.006, -5.707], [-3.793, 0.003, -5.715], [-11.43, 4.041, -3.81], [-7.62, 4.041, -3.81], [-3.81, 4.041, -3.81], [-9.525, 2.694, -3.81], [-5.715, 2.694, -3.81], [-1.905, 2.694, -3.81], [-9.525, 1.347, -1.905], [-5.715, 1.347, -1.905], [-1.905, 1.347, -1.905], [-7.62, 0.0, -1.905], [-3.81, 0.0, -1.905], [-11.43, 0.0, -1.905], [-7.62, 4.041, 0.0], [-3.81, 4.041, 0.0], [-11.43, 4.041, 0.0], [-5.715, 2.694, 0.0], [-1.905, 2.694, 0.0], [-9.525, 2.694, 0.0], [-5.715, 1.347, 1.905], [-1.905, 1.347, 1.905], [-9.525, 1.347, 1.905], [-3.81, 0.0, 1.905], [-11.43, 0.0, 1.905], [-7.62, 0.0, 1.905], [-3.81, 4.041, 3.81], [-11.43, 4.041, 3.81], [-7.62, 4.041, 3.81], [-1.905, 2.694, 3.81], [-9.525, 2.694, 3.81], [-5.715, 2.694, 3.81], [-1.929, 1.347, 5.71], [-9.508, 1.35, 5.709], [-5.713, 1.384, 5.762], [-11.432, 0.045, 5.664], [-7.596, 0.004, 5.72], [-3.836, -0.006, 5.735], [-0.01, 3.967, 7.473], [-7.617, 4.085, 7.645], [-3.815, 4.077, 7.675], [-9.483, 2.701, 7.628], [-1.955, 2.682, 7.636], [-5.72, 2.716, 7.73], [-0.012, 5.459, 9.128], [-7.669, 5.469, 9.565], [-3.776, 5.452, 9.591], [-9.611, 1.407, 9.54], [-1.84, 1.424, 9.57], [-5.708, 1.379, 9.658], [-7.66, 3.796, 11.231], [-0.043, 4.436, 11.362], [-3.802, 4.082, 11.499], [-11.408, 1.824, 11.546], [-5.764, 2.448, 12.065], [-8.728, 2.278, 12.938], [-1.882, 4.676, 13.139], [-7.553, 5.114, 13.306], [-4.754, 5.124, 13.363], [-10.385, 4.646, 13.427], [-2.035, 1.977, 13.486], [-6.081, 3.553, 15.19], [-0.446, 0.717, 15.3], [-0.433, 3.384, 15.313], [-3.305, 3.434, 15.343], [-8.943, 3.474, 15.352], [-6.1, 0.936, 15.369], [-3.274, 0.726, 15.41], [-9.07, 0.828, 15.377], [-10.433, 4.818, 17.426], [-7.574, 2.143, 17.46], [-4.706, 4.839, 17.416], [-1.852, 2.093, 17.468], [-10.442, 2.122, 17.438], [-7.557, 4.839, 17.415], [-4.705, 2.158, 17.454], [-1.841, 4.779, 17.515], [-9.0, 3.469, 19.54], [-6.161, 0.793, 19.538], [-3.284, 3.477, 19.536], [-0.397, 0.773, 19.541], [-0.406, 3.459, 19.549], [-9.002, 0.776, 19.543], [-6.155, 3.494, 19.517], [-3.286, 0.787, 19.525], [-10.422, 4.813, 21.647], [-7.574, 2.098, 21.698], [-4.719, 4.849, 21.605], [-1.844, 2.147, 21.662], [-10.403, 2.117, 21.683], [-7.576, 4.794, 21.597], [-4.726, 2.159, 21.58], [-1.861, 4.839, 21.538]]}}], "notes_on_the_results": {"notes": ["in cells 1, 2 and 3 the two interfaces together are rich in the semiconductor's anions, as the search could choose among a face's endings and add atoms; a real contact with fewer to draw on could have another barrier", "in 1 of its 3 cells the two crystals have mixed, so the interface isn't abrupt: the barrier there is that of the mixed layer found, and not of the contact's own crystal and face, and the interface energy includes the heat of that reaction, as far as this thin cell and short search let it go", "the search could add or remove atoms at the chemical potentials given, as if from a reservoir, and the interface energy includes what that gained; had the two crystals been their only source, with pure elements left over, the same cells would give 1.09 J/m², or less if those elements reacted in turn", "the calculated gap is 0.2 to 0.4 eV narrower than the measured one"]}, "run_times": ["structure search with the learned potential PET-MAD, 4 runs (92 to 212 atoms): 590 to 1,122 s each on 16 vCPUs (AMD EPYC).", "r²SCAN relaxation in our DFT code, 3 runs (92 to 212 atoms): 50 to 171 s each on 16 vCPUs (AMD EPYC, Intel Xeon).", "r²SCAN single point in our DFT code (92 atoms): 177 s on 16 vCPUs (Intel Xeon).", "r²SCAN single point in our DFT code, 2 runs (135 to 212 atoms): 90 to 246 s each on 16 vCPUs (AMD EPYC)."]}